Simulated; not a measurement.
{"formula": "Bi6GeTe10", "space_group": "R-3m", "property": "dielectric response", "method": {"name": "r²SCAN perturbation theory for the field, and r²SCAN+rVV10 finite displacements for the vibrations, at 0 K", "program": "dft", "known_error": "In our tests of r²SCAN on salts of Pb or Bi, without spin–orbit coupling, the electronic permittivity was typically 26% too low where it was over 10 (6 crystals)."}, "notes": ["Those differ slightly, which adds to the error of any difference between the runs, and can by itself fail a check.", "The indices and the reflectance, at normal incidence, hold well below the gap and above the vibrations, and the polarisability is by Clausius and Mossotti's relation. A single permittivity is a mean over directions, and the single index and the reflectance follow from the mean electronic permittivity. The principal indices are listed lowest first, and the birefringence is their spread.", "Tensors have x along a and y in the plane of a and b, and a Born tensor is that of the atom at its site's listed position, with a row for each direction of the field. An element's sites are numbered in the structure's order.", "The listed frequencies are harmonic, at Γ and transverse, with each degenerate set given once. Stability away from Γ wasn't calculated.", "The remaining notes are on the crystal's structure and ground state.", "Without spin–orbit coupling, the gap in r²SCAN+rVV10 of a compound of Pb, Bi or Po can be far wider than the real one, as it is in PbTe and Bi₂Te₃.", "With spin–orbit coupling a gap in r²SCAN+rVV10 is usually too narrow, so it needn't be nearer the real one than the gap without."], "caution": "Some of these results are doubtful; see the notes after them.", "structure": {"cell": {"a": 4.37, "c": 104.72}, "sites": [["Bi", "6c", 0, 0, 0.2365], ["Bi", "6c", 0, 0, 0.2979], ["Bi", "6c", 0, 0, 0.4693], ["Ge", "3a", 0, 0, 0], ["Te", "6c", 0, 0, 0.0519], ["Te", "6c", 0, 0, 0.1164], ["Te", "6c", 0, 0, 0.1809], ["Te", "6c", 0, 0, 0.349], ["Te", "6c", 0, 0, 0.4137]], "relaxed_in": "r²SCAN+rVV10", "starting_structure": "a guess, made by putting other elements into another crystal's structure, and relaxing or resizing it with learned potentials"}, "values": {"static_permittivity": null, "electronic_permittivity": 26.3, "ionic_permittivity": null, "refractive_index": 5.13, "principal_refractive_indices": [4.43, 5.446, 5.446], "birefringence": 1.017, "reflectance_below_the_gap": 0.454, "electronic_polarisability_Å3_per_formula_unit": 123, "static_permittivity_tensor": null, "electronic_permittivity_tensor": [[29.7, 0, 0], [0, 29.7, 0], [0, 0, 19.6]], "born_charges_e": [{"site": "Bi1", "mean": 6.03, "tensor": [[7.35, 0, 0], [0, 7.35, 0], [0, 0, 3.39]]}, {"site": "Bi2", "mean": 6.34, "tensor": [[7.82, 0, 0], [0, 7.82, 0], [0, 0, 3.39]]}, {"site": "Bi3", "mean": 6.03, "tensor": [[7.34, 0, 0], [0, 7.34, 0], [0, 0, 3.42]]}, {"site": "Ge", "mean": 6.38, "tensor": [[7.96, 0, 0], [0, 7.96, 0], [0, 0, 3.24]]}, {"site": "Te1", "mean": -3.65, "tensor": [[-4.85, 0, 0], [0, -4.85, 0], [0, 0, -1.24]]}, {"site": "Te2", "mean": -5.44, "tensor": [[-5.83, 0, 0], [0, -5.83, 0], [0, 0, -4.66]]}, {"site": "Te3", "mean": -3.33, "tensor": [[-4.44, 0, 0], [0, -4.44, 0], [0, 0, -1.1]]}, {"site": "Te4", "mean": -5.86, "tensor": [[-6.9, 0, 0], [0, -6.9, 0], [0, 0, -3.78]]}, {"site": "Te5", "mean": -3.32, "tensor": [[-4.45, 0, 0], [0, -4.45, 0], [0, 0, -1.04]]}], "infrared_active_frequencies_cm-1": [9, 18, 31, 37, 57, 60, 71, 86, 103, 107, 111, 113, 134, 145, 148, 151], "permittivity_that_each_adds": null, "other_optical_frequencies_cm-1": [13, 19, 28, 38, 43, 60, 76, 96, 104, 106, 110, 117, 118, 146, 147, 147], "highest_polar_longitudinal_frequency_cm-1": 152}, "ground_state": {"method": "r²SCAN+rVV10", "program": "dft", "energy_above_hull_meV_per_atom": 7, "magnetic_order": "none"}, "notes_on_the_results": {"notes": ["The least direct gap is only 0.76 eV in r²SCAN+rVV10, whose gaps are usually too narrow, and spin–orbit coupling is left out, so the electronic permittivity and the figures that follow from it may be far off.", "The static permittivity is too unsure to count as a result. A polar vibration, at 9 cm⁻¹, is too near zero to tell whether the crystal would distort, since for such a vibration a real frequency under 20 cm⁻¹ can't be told from an imaginary one. As calculated, the static permittivity would be 624 in the plane of a and b and 26.4 along c, with a mean of 425. The polar vibrations' mean frequency, weighted by what each adds and taken over inverse squares, is only roughly 12 cm⁻¹.", "The lowest optical vibration's kinetic energy is 58% Bi, 26% Te and 15% Ge, and the highest one's 59% Ge, 29% Te and 12% Bi.", "Spin–orbit coupling closes the gap in r²SCAN+rVV10, so these values, which leave it out, may be far off.", "The structure's symmetry forbids piezoelectricity."]}, "run_times": {"this_property": ["r²SCAN+rVV10 finite-difference Γ-point phonons with their ground state, 2 runs (17 atoms): 4.7 min (100 k-points) and 16 min (361 k-points) on 16 vCPUs (AMD EPYC).", "r²SCAN DFPT permittivity and Born charges with their ground state (17 atoms, 100 k-points, 240-point k-mesh for the field's response in a reduced basis): 20 min on 16 vCPUs (AMD EPYC).", "r²SCAN DFPT permittivity and Born charges with their ground state (17 atoms, 361 k-points, further k-points of its own for the field's response): 9.4 min on 16 vCPUs (AMD EPYC).", "Together these used 13 vCPU-hours."]}}